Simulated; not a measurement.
{"formula": "CsEuO2", "space_group": "P6_3/mmc", "property": "Mössbauer parameters", "of": {"nucleus": "151Eu"}, "method": {"name": "r²SCAN", "program": "dft", "known_error": "In our tests its isomer shifts missed 26 measured ones by 1.3 mm/s on average, of a range of 14."}, "notes": ["The parameters are for atoms at rest. Velocities are for the γ ray of 21.54 keV. The coupling is eQVzz, for the ground level's tabulated quadrupole moment Q of +903 mb (Stone, IAEA, INDC(NDS)-0833, 2021).", "The isomer shift is against EuF₃, from the density at the nucleus by a straight line that is fitted to the measured shifts of 26 sites. It spreads the shifts of Eu(II) about half as widely again as they are measured. For Eu(III) it has held only in oxides and a fluoride. Beside Cl and Br, r²SCAN left that ion partly divalent, and its shift 4 mm/s too low. We haven't compared this nucleus's calculated couplings with measured ones.", "Spin–orbit coupling is left out, which can move the gradients at and beside Eu. In our tests it moved some heavy elements' by next to nothing, and Bi's in Bi₂Se₃ by over half.", "The gradients are those of the magnetic state, whose order, uneven filling of the orbitals or slight distortion can give a site a gradient or an asymmetry that the structure's symmetry forbids.", "The line was fitted to shifts from −13.6 to +0.8 mm/s, so one outside that range may be further off.", "The remaining notes are on the crystal's structure and ground state.", "r²SCAN puts Eu's filled 4f levels too high, which narrows the gap of a compound of divalent Eu or closes it, and its volume can be 5% too small. It also binds trivalent Eu too weakly, by about 0.6 eV for each Eu atom beyond its usual error, in our test against measurement.", "Beside the open 4f shell of trivalent Ce, Eu or Yb, the gap in r²SCAN usually opens at the 4f levels, and was 4 to 8 times too narrow in our tests on five oxides.", "r²SCAN can choose the wrong magnetic order, or give one to a crystal that really has none."], "caution": "The crystal's structure or ground state is in some doubt; see the notes after the results.", "values": {"sites": {"Eu": {"isomer_shift_mm_per_s": 0.9, "quadrupole_coupling_mm_per_s": null}}}, "structure": {"cell": {"a": 3.626, "c": 13.587}, "sites": [["Cs", "2c", "1/3", "2/3", 0.25], ["Eu", "2a", 0, 0, 0], ["O", "4f", "1/3", "2/3", 0.5831]], "relaxed_in": "r²SCAN", "starting_structure": "a calculated one, made by putting other elements into a structure from the Materials Project or the Crystallography Open Database and relaxing it with the learned potential PET-OMat"}, "ground_state": {"method": "r²SCAN", "program": "dft", "energy_above_hull_meV_per_atom": 0, "magnetic_order": "ferromagnetic", "kind_of_order_is_decided_in_this_method": false}, "notes_on_the_results": {"notes": ["At Eu the calculation gives a quadrupole coupling eQVzz of +24.00 mm/s, from Vzz = +19.1 along c and η = 0, with Vzz in 10²¹ V/m².", "No quadrupole coupling is given as a value, since the f shell isn't half full, and this calculation can't be relied on for which of its orbitals are filled.", "No hyperfine field is given, since in our tests at Eu and Gd its contact part was 3 to 8 times the whole measured field.", "The remaining notes are on the crystal's structure and ground state.", "Its Eu has a moment of about 6 μB, which marks it as trivalent, or nearly so. The real trivalent ion has no moment in its ground state, since its orbital moment, which is left out here, cancels its spin. r²SCAN also puts its one empty majority-spin 4f level at or just above the Fermi level, which closes any real gap or makes it far too narrow.", "The magnetic order is undecided, since the lowest states are too close to rank with confidence."]}, "run_times": {"this_property": ["r²SCAN single point with electric field gradients (8 atoms, 400 k-points, spin-polarised): 53 s on 4 vCPUs (Intel Xeon)."]}}